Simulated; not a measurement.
{"formula": "MnTaS4", "space_group": "Pmn2_1", "property": "one free layer's structure and bands, and the energy to peel it off the crystal", "method": {"name": "r²SCAN+rVV10", "program": "dft", "known_error": "Layers with moments or a Hubbard U are all but untested against measurement, and in our tests of r²SCAN+rVV10 on others its exfoliation energies lay within the wide scatter of measurements for three crystals and 35% under the one measurement for a fourth, and of gapless layers only graphene has been compared, whose work function it put 0.3 eV too low."}, "notes": ["The layer's values leave out spin–orbit coupling.", "The free layer keeps the order of spins that it has within the crystal, and no other was tried.", "r²SCAN can give a metal moments that the real one lacks, so the layer's may be false, and so may the bands that it has with them.", "The shortest contact between the crystal's layers is S–S.", "The layer was relaxed with about 14 Å of vacuum between its images, keeping its symmetry, and wasn't tested for distortions or unstable vibrations. Its cell is converged to about 0.3% by its stress, with any steps made between relaxations in fixed cells.", "The space group and the ground state are the bulk crystal's, as are the sizes of the errors in the later notes, though their warnings about the method hold for the layer too.", "The remaining notes are on the crystal's structure and ground state.", "Without a U, r²SCAN+rVV10 can turn an insulating sulfide or selenide with moments into a metal, as r²SCAN did GaV₄S₈ in our tests, though most such metals had no gap in HSE06 either.", "r²SCAN+rVV10 can give a metal moments that are too large, or that the real one lacks, and can choose the wrong order."], "caution": "Some of these results are doubtful; see the notes after them.", "values": {"exfoliation_energy_meV_per_Å2": 21.2, "exfoliation_energy_meV_per_atom": 69, "exfoliation_energy_from_a_better_stacking_meV_per_Å2": 21.6, "layer_band_gap_eV": 0.0, "layer_states_at_fermi_level_per_eV_per_atom": 0.27, "layer_work_function_eV": 5.49, "layer_magnetic_order": "ferromagnetic", "layer_net_moment_μB_per_formula_unit": 2.93, "layer_thickness_between_outermost_nuclei_Å": 3.16, "layer_strain_when_freed_percent": 0.0, "layer_spacing_in_the_crystal_Å": 5.86, "shortest_contact_between_layers_Å": 3.4}, "structure": {"free_layer": {"layer_group_in_its_standard_setting": "p2_1/m11", "cell": {"a": 3.366, "b": 11.644, "gamma": 90.0}, "columns": ["element", "x", "y", "height_Å", "moment_within_its_sphere_μB"], "atoms": [["Mn", 0.75, 0.375, -0.02, 2.96], ["Mn", 0.25, 0.625, 0.02, 2.96], ["Ta", 0.25, 0.1185, -0.036, 0.0], ["Ta", 0.75, 0.8815, 0.036, 0.0], ["S", 0.75, 0.0413, -1.581, 0.01], ["S", 0.25, 0.7871, -1.393, -0.02], ["S", 0.25, 0.297, -1.389, -0.04], ["S", 0.75, 0.5426, -1.284, -0.12], ["S", 0.25, 0.4574, 1.284, -0.12], ["S", 0.75, 0.703, 1.389, -0.04], ["S", 0.75, 0.2129, 1.393, -0.02], ["S", 0.25, 0.9587, 1.581, 0.01]], "relaxed_in": "r²SCAN+rVV10"}, "bulk_crystal": {"cell": {"a": 3.366, "b": 11.644, "c": 11.723}, "sites": [["Mn", "2a", 0, 0.0382, 0], ["Mn", "2a", 0, 0.2115, 0.4984], ["Ta", "2a", 0, 0.5316, 0.9969], ["Ta", "2a", 0, 0.7072, 0.5012], ["S", "2a", 0, 0.0448, 0.3891], ["S", "2a", 0, 0.1998, 0.8784], ["S", "2a", 0, 0.3715, 0.1331], ["S", "2a", 0, 0.374, 0.6192], ["S", "2a", 0, 0.5464, 0.3655], ["S", "2a", 0, 0.7097, 0.8818], ["S", "2a", 0, 0.8714, 0.1095], ["S", "2a", 0, 0.884, 0.6175]], "relaxed_in": "r²SCAN+rVV10", "starting_structure": "a guess, made by putting other elements into another crystal's structure, and relaxing or resizing it with learned potentials"}}, "ground_state": {"method": "r²SCAN+rVV10", "program": "dft", "energy_above_hull_meV_per_atom": 32, "magnetic_order": "ferromagnetic", "kind_of_order_is_decided_in_this_method": false}, "notes_on_the_results": {"notes": ["By an estimate from runs of rigid layers, the crystal would gain 0.4 meV/Å² by sliding its layers to another stacking.", "The remaining notes are on the crystal's structure and ground state.", "The magnetic order is undecided, since the lowest states are too close to rank with confidence."]}, "run_times": {"this_property": ["r²SCAN+rVV10 single point, 9 runs (spin-polarised): from 20 s (12 atoms, 85 k-points, cell with vacuum) to 8.2 min (24 atoms, 510 k-points) on 16 vCPUs (AMD EPYC), summing to 30 min.", "r²SCAN+rVV10 relaxation in a fixed cell, 3 runs (12 atoms, 85 k-points, spin-polarised, cell with vacuum): from 17 s (4 steps) to 35 s (5 steps) on 16 vCPUs (AMD EPYC), summing to 85 s.", "r²SCAN+rVV10 single point with band energies (12 atoms, 85 k-points, bands at 116 k-points, spin-polarised, cell with vacuum): 64 s on 16 vCPUs (AMD EPYC).", "Together these used 8.7 vCPU-hours."]}}